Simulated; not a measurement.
{"layers_of": "acac", "formula": "C5H7O2", "series": "Only the coverage changes.", "abbreviations": {"acac": "acetylacetonate, C5H7O2"}, "face": "δ-Ni₂Si(100)", "about": "Part of a network of reactions for the thermal atomic layer deposition of Ni2Si on itself. The slab was cut from the crystal at rev-vdW-DF2's lattice (a = 5.016, b = 3.715, c = 7.040 Å), and is 6.9 Å thick, with its lowest 44% of atoms held and Ni outermost. In rev-vdW-DF2 it had the lowest surface energy, by only 1 to 3%, of 57 endings of 9 low-index faces that aren't polar, each in its smallest cell, at chemical potentials midway between those of the film's equilibria with its two neighbouring solids. In rev-vdW-DF2's tests of this slab with Cl, CO and an adatom, a finer k-mesh than the energies' moved an energy of adsorption by up to 0.007 eV (0.5%), a wider cell (where the site was the same) by 0.009 eV (0.7%), and more held layers by 0.07 eV (5.0%), where the percentages are of those energies' mean size. The film is taken to be this form of the crystal, though it may grow in another, or be amorphous.", "method": "Plane-wave PAW DFT in our DFT code. rev-vdW-DF2 made the structures and vibrations, from starts that learned potentials proposed, and r²SCAN+rVV10, optB88-vdW and RPBE are single points on those structures. optB88-vdW is close kin to rev-vdW-DF2, so their agreement shows little. RPBE has no dispersion, so it binds large fragments too weakly, to the slab and to each other. A star marks what is adsorbed. Energies are electronic, with no zero-point energy unless they say so. PET-MAD ran with D3 dispersion. The slab is Ni72Si36, with its lowest 48 atoms held, in a cell of 1.57 nm² by 27.5 Å, with a dipole correction. Its k-mesh is 2×2 shifted for structures and 2×2 shifted for energies, which are extrapolated from a Gaussian smearing of 0.2 eV. Each energy had a search for lower electronic states. rev-vdW-DF2's also tested for a magnet, and the other methods have spin only where it found one. Each layer is the lowest that was found with every copy whole and touching the slab, and with no atom of the slab over about 1.8 Å from its site. It has to repeat with the cell, so an order that doesn't fit is missed. Copies may not come within bonding distance, of about 1.25 single bonds, except by metal, Si or B atoms, or as bare P. Nothing here tests a layer against breaking up, or against a compound of the film. The cell holds only a few copies, and some counts can't pack evenly in it. So where the binding jumps, and by how much, depends on the cell as well as on the ligand. ", "known_errors": ["Against 9 binding energies of H, O and small molecules on Ru, Rh and Ir, derived from measurements, the mean absolute error was 0.33 eV (29% of the mean size) in rev-vdW-DF2, 0.49 (43%) in r²SCAN+rVV10, 0.33 (29%) in optB88-vdW and 0.29 (25%) in RPBE. In rev-vdW-DF2, all of them were too strong. RPBE's error is mostly that of NH₃ and two alkanes, which it binds too weakly or not at all. In rev-vdW-DF2, 7 differences between them of over 0.2 eV (0.61 on average) were 25% off, and 100% had the right sign. So rev-vdW-DF2 missed our pass mark (0.2 eV and 25%, with differences under 50% off and 85% right in sign). Trends between faces are barely tested. No measured case had a halogen, a precursor or a large ligand, or was on Mo or a compound.", "Against the 7 densest layers seen in vacuum on Ru and Rh, the mean absolute error was 0.10 of a layer (17% of the mean size) in rev-vdW-DF2, 0.14 (23%) in r²SCAN+rVV10, 0.10 (17%) in optB88-vdW and 0.08 (14%) in RPBE. Ours end where one more molecule binds by under 30 kT, partly at assumed temperatures, and Cl's and Br's were 56% and 31% too dense in rev-vdW-DF2, though slow sticking may limit the measured ones. Against 2 measured falls of binding with coverage on Ru, the mean absolute error was 0.18 eV (41% of the mean size) in rev-vdW-DF2, 0.15 (34%) in r²SCAN+rVV10, 0.18 (40%) in optB88-vdW and 0.07 (16%) in RPBE. So rev-vdW-DF2 met our pass mark (20% in the layers, and 0.2 eV and 50% in the falls). No measured case was of a large ligand, or on Mo or a compound.", "For 42 random fragments and faces, a search twice as long from another seed differed by 0.010 eV a copy on average over 216 counts (4% of their mean change with coverage), and 0.24 at worst, where no atom of the slab had moved by over 0.8 Å. Where one had, it was 0.037 eV a copy on average over 69 counts (11% of their mean change with coverage), and 0.23 at worst.", "In 54 random cases with no spin in the narrower cells, VASP's r²SCAN+rVV10 gave the changes in a copy's mean energy with coverage within 0.011 eV of this program's on average (2.4% of their mean size), and 0.05 eV at worst."], "search": "At each count the learned potential PET-MAD began 48 to 128 relaxations, of ordered and random arrangements and of changes to the lowest. Another learned potential also ranked the lowest, with short anneals. DFT relaxed up to 5 of each count, and a lower one may exist.", "reaction": "5 CH4(g) + 2 H2O(g) → acac* + 8.5 H2(g)", "how_to_read": "A further copy's energy is the mean for those added since the row before. Structures have z from the clean slab's highest atom, and leave out H. Distances between copies leave out H.", "clean_face_in_rev-vdW-DF2": {"sides_Å": [[13.18, 0.0], [-5.66, 11.9]], "repeats_of_its_smallest_cell": 6, "work_function_eV": 4.96, "highest_atoms_Å": "Ni 6.89 2.22 -2.36; Ni 10.03 0.23 -2.37; Ni 3.75 4.20 -2.37; Ni 7.51 10.16 -2.36; Ni -2.53 8.17 -2.36; Ni 0.61 6.19 -2.36; Ni 0.63 9.69 -1.86; Ni 3.77 7.70 -1.86; Ni -2.51 11.67 -1.86; Ni 6.91 5.72 -1.86; Ni 10.05 3.74 -1.86; Ni 0.01 1.75 -1.86; Ni 1.92 11.74 -1.32; Ni 5.06 9.75 -1.32; Ni 4.44 1.82 -1.32; Ni 8.20 7.77 -1.32; Ni -1.84 5.79 -1.32; Ni 1.30 3.80 -1.32; Si 8.77 1.71 -0.60; Si 6.25 11.63 -0.61; Si 5.63 3.70 -0.60; Si -3.79 9.65 -0.61; Si -0.65 7.67 -0.60; Si 2.49 5.68 -0.61; Si -0.30 11.70 -0.65; Si 2.84 9.71 -0.65; Si 2.22 1.78 -0.65; Si 5.98 7.73 -0.65; Si 9.12 5.75 -0.65; Si -0.92 3.76 -0.65; Ni -1.53 9.75 -0.70; Ni 1.61 7.76 -0.70; Ni -4.68 11.73 -0.70; Ni 4.75 5.78 -0.70; Ni 7.89 3.80 -0.70; Ni 11.03 1.81 -0.70; Ni 6.54 1.66 0.00; Ni 4.02 11.58 0.00; Ni 3.40 3.64 0.00; Ni 7.16 9.59 0.00; Ni -2.88 7.61 0.00; Ni 0.26 5.63 0.00"}, "layers": [{"copies": 1, "per_nm²": 0.6, "each_further_copy_eV": {"rev-vdW-DF2": 4.03, "r²SCAN+rVV10": 4.46, "optB88-vdW": 3.91, "RPBE": 6.31, "range": "2.40 eV, 51% of their mean size (0.55 eV without RPBE)", "signs": "agree"}, "in_rev-vdW-DF2": {"copies_by_their_bonds": {"C to 1 Ni (×3); O to 1 Ni; O to 1 Si": 1}, "bonds_to_the_slab_Å": {"C–Ni": "2.06 to 2.28", "O–Ni": "1.93", "O–Si": "1.73"}, "mean_bader_charge_e": -1.06, "work_function_eV": 4.64, "largest_move_of_a_slab_atom_Å": 0.33, "structure_Å": "C 0.01 3.41 2.42; C 1.04 4.41 1.94; O 0.75 5.66 1.99; C 2.47 4.01 1.89; C 2.98 2.70 1.75; C 4.15 2.21 2.55; O 2.18 1.69 1.23"}}, {"copies": 2, "per_nm²": 1.3, "each_further_copy_eV": {"rev-vdW-DF2": 4.01, "r²SCAN+rVV10": 4.42, "optB88-vdW": 3.83, "RPBE": 6.21, "range": "2.38 eV, 52% of their mean size (0.59 eV without RPBE)", "signs": "agree"}, "mean_of_all_copies_eV": {"rev-vdW-DF2": 4.02, "r²SCAN+rVV10": 4.44, "optB88-vdW": 3.87, "RPBE": 6.26}, "in_rev-vdW-DF2": {"copies_by_their_bonds": {"C to 1 Ni (×2); O to 1 Ni; O to 1 Si": 2}, "bonds_to_the_slab_Å": {"C–Ni": "2.06 to 2.07", "O–Ni": "1.95", "O–Si": "1.75"}, "to_the_nearest_other_copy_Å": "3.76", "mean_bader_charge_e": -1.05, "work_function_eV": 4.26, "largest_move_of_a_slab_atom_Å": 0.31, "structure_Å": "C -0.66 8.40 2.65; C -1.09 7.05 2.12; O -2.30 6.86 1.80; C -0.07 6.03 2.09; C -0.14 4.64 1.75; C 0.82 3.69 2.42; O -1.29 4.01 1.27; C 3.09 14.35 2.65; C 2.67 13.01 2.12; O 1.46 12.81 1.80; C 3.69 11.98 2.09; C 3.62 10.60 1.75; C 4.58 9.64 2.42; O 2.47 9.97 1.27"}}, {"copies": 3, "per_nm²": 1.9, "each_further_copy_eV": {"rev-vdW-DF2": 3.97, "r²SCAN+rVV10": 4.35, "optB88-vdW": 3.79, "RPBE": 6.43, "range": "2.64 eV, 57% of their mean size (0.56 eV without RPBE)", "signs": "agree"}, "mean_of_all_copies_eV": {"rev-vdW-DF2": 4.0, "r²SCAN+rVV10": 4.41, "optB88-vdW": 3.84, "RPBE": 6.32}, "in_rev-vdW-DF2": {"copies_by_their_bonds": {"C to 1 Ni (×2); O to 1 Ni; O to 1 Si": 3}, "bonds_to_the_slab_Å": {"C–Ni": "2.06 to 2.07", "O–Ni": "1.96", "O–Si": "1.75"}, "to_the_nearest_other_copy_Å": "3.34", "mean_bader_charge_e": -1.07, "work_function_eV": 4.07, "largest_move_of_a_slab_atom_Å": 0.3, "structure_Å": "C 8.76 2.40 2.67; C 8.32 1.07 2.12; O 7.11 0.92 1.78; C 9.31 0.02 2.11; C 9.25 -1.36 1.74; C 10.19 -2.32 2.41; O 8.11 -1.98 1.24; C 2.48 6.37 2.66; C 2.04 5.03 2.12; O 0.82 4.89 1.78; C 3.03 3.98 2.11; C 2.97 2.61 1.74; C 3.91 1.65 2.41; O 1.83 1.99 1.24; C -3.80 10.34 2.67; C -4.24 9.00 2.12; O -5.46 8.86 1.78; C -3.25 7.95 2.11; C -3.31 6.58 1.74; C -2.37 5.61 2.41; O -4.45 5.96 1.24"}}, {"copies": 4, "per_nm²": 2.5, "each_further_copy_eV": {"rev-vdW-DF2": 5.08, "r²SCAN+rVV10": 5.72, "optB88-vdW": 4.72, "RPBE": 7.82, "range": "3.10 eV, 53% of their mean size (1.00 eV without RPBE)", "signs": "agree"}, "mean_of_all_copies_eV": {"rev-vdW-DF2": 4.27, "r²SCAN+rVV10": 4.74, "optB88-vdW": 4.06, "RPBE": 6.69}, "in_rev-vdW-DF2": {"copies_by_their_bonds": {"O to 1 Si (×2)": 1, "C to 1 Ni (×2); O to 1 Ni; O to 1 Si": 1, "C to 1 Ni (×3); O to 1 Ni; O to 1 Si": 1, "C to 1 Ni (×2); O to 1 Ni (×2)": 1}, "bonds_to_the_slab_Å": {"C–Ni": "2.05 to 2.24", "O–Ni": "1.92 to 1.97", "O–Si": "1.73 to 1.78"}, "to_the_nearest_other_copy_Å": "2.87 to 3.04", "mean_bader_charge_e": -0.99, "work_function_eV": 3.84, "largest_move_of_a_slab_atom_Å": 0.46, "structure_Å": "C 7.55 4.75 3.01; C 8.85 4.56 2.29; O 8.96 5.26 1.20; C 9.83 3.69 2.78; C 11.07 3.38 2.21; C 11.98 2.34 2.78; O 11.47 4.00 1.14; C 2.59 6.52 2.60; C 2.09 5.19 2.10; O 0.87 5.09 1.76; C 3.02 4.09 2.11; C 2.88 2.72 1.75; C 3.78 1.72 2.43; O 1.71 2.14 1.26; C 0.77 11.43 2.51; C 1.72 12.45 1.94; O 1.43 13.70 2.00; C 3.15 12.03 1.86; C 3.61 10.70 1.76; C 4.69 10.17 2.65; O 2.79 9.70 1.26; C -1.20 7.54 2.73; C -2.11 8.51 2.01; O -1.58 9.66 1.66; C -3.52 8.27 1.97; C -4.54 9.33 1.99; C -4.19 10.73 2.44; O -5.78 8.99 1.94"}}, {"copies": 5, "per_nm²": 3.2, "each_further_copy_eV": {"rev-vdW-DF2": 4.56, "r²SCAN+rVV10": 5.06, "optB88-vdW": 4.0, "RPBE": 6.02, "range": "2.02 eV, 41% of their mean size (1.06 eV without RPBE)", "signs": "agree"}, "mean_of_all_copies_eV": {"rev-vdW-DF2": 4.33, "r²SCAN+rVV10": 4.8, "optB88-vdW": 4.05, "RPBE": 6.56}, "in_rev-vdW-DF2": {"copies_by_their_bonds": {"O to 1 Ni; O to 1 Si": 5}, "bonds_to_the_slab_Å": {"O–Ni": "1.89 to 1.93", "O–Si": "1.78 to 1.82"}, "to_the_nearest_other_copy_Å": "3.11 to 3.12", "mean_bader_charge_e": -0.86, "work_function_eV": 2.93, "largest_move_of_a_slab_atom_Å": 0.26, "structure_Å": "C 7.24 9.61 4.31; C 6.98 8.95 2.97; O 6.94 9.70 1.96; C 6.83 7.53 3.00; C 6.19 6.68 2.11; C 6.08 5.23 2.41; O 5.55 7.08 1.01; C 6.76 2.03 4.28; C 6.51 1.26 3.01; O 6.47 1.94 1.95; C 6.31 -0.15 3.12; C 5.64 -0.99 2.25; C 5.44 -2.43 2.56; O 5.02 -0.57 1.16; C -2.58 7.68 4.33; C -2.84 7.03 2.99; O -3.05 7.79 2.01; C -2.82 5.60 2.98; C -3.47 4.75 2.11; C -3.41 3.27 2.29; O -4.26 5.18 1.13; C 2.20 -0.62 2.50; C 2.35 0.82 2.17; O 1.77 1.18 1.03; C 2.93 1.70 3.06; C 3.08 3.11 2.99; C 3.15 3.87 4.30; O 3.12 3.82 1.94; C 2.75 7.30 2.56; C 3.01 8.71 2.17; O 2.45 9.06 1.01; C 3.67 9.57 3.03; C 3.96 10.96 2.94; C 4.35 11.68 4.21; O 3.91 11.70 1.92"}}, {"copies": 6, "per_nm²": 3.8, "each_further_copy_eV": {"rev-vdW-DF2": 5.09, "r²SCAN+rVV10": 5.42, "optB88-vdW": 4.74, "RPBE": 7.98, "range": "3.24 eV, 56% of their mean size (0.68 eV without RPBE)", "signs": "agree"}, "mean_of_all_copies_eV": {"rev-vdW-DF2": 4.46, "r²SCAN+rVV10": 4.91, "optB88-vdW": 4.17, "RPBE": 6.8}, "in_rev-vdW-DF2": {"copies_by_their_bonds": {"O to 1 Ni; O to 1 Si": 2, "O to 1 Ni; O to 1 Ni and 1 Si": 2, "O to 1 Ni; O to 2 Ni": 2}, "bonds_to_the_slab_Å": {"O–Ni": "1.92 to 2.18", "O–Si": "1.76 to 1.79"}, "to_the_nearest_other_copy_Å": "3.07 to 3.16", "mean_bader_charge_e": -0.81, "work_function_eV": 2.94, "largest_move_of_a_slab_atom_Å": 0.46, "structure_Å": "C 2.70 -0.36 2.39; C 2.74 1.12 2.20; O 2.03 1.57 1.17; C 3.36 1.96 3.09; C 3.50 3.37 2.99; C 3.85 4.10 4.27; O 3.38 4.07 1.94; C 11.14 8.27 4.43; C 10.59 7.64 3.16; O 10.63 8.35 2.11; C 10.18 6.28 3.25; C 9.74 5.52 2.19; C 9.65 4.04 2.24; O 9.40 6.12 1.06; C 7.60 10.06 4.28; C 7.26 9.34 2.99; O 7.15 10.03 1.94; C 7.12 7.92 3.09; C 6.49 7.08 2.21; C 6.45 5.60 2.40; O 5.79 7.53 1.17; C 7.38 2.32 4.43; C 6.84 1.69 3.16; O 6.86 2.39 2.11; C 6.43 0.33 3.25; C 5.99 -0.44 2.19; C 5.90 -1.92 2.24; O 5.64 0.17 1.07; C 12.49 1.65 2.60; C 11.18 0.98 2.41; O 10.66 1.08 1.23; C 10.57 0.23 3.42; C 9.58 -0.74 3.20; C 9.13 -1.53 4.41; O 9.08 -1.07 2.07; C -0.31 4.44 4.41; C 0.15 5.22 3.20; O -0.35 4.89 2.07; C 1.15 6.19 3.41; C 1.76 6.93 2.40; C 3.08 7.59 2.60; O 1.24 7.03 1.23"}}, {"copies": 7, "per_nm²": 4.5, "each_further_copy_eV": {"rev-vdW-DF2": 6.94, "r²SCAN+rVV10": 7.66, "optB88-vdW": 6.51, "RPBE": 9.45, "range": "2.94 eV, 38% of their mean size (1.15 eV without RPBE)", "signs": "agree"}, "mean_of_all_copies_eV": {"rev-vdW-DF2": 4.81, "r²SCAN+rVV10": 5.3, "optB88-vdW": 4.5, "RPBE": 7.17}, "in_rev-vdW-DF2": {"copies_by_their_bonds": {"O to 1 Ni; O to 1 Ni and 1 Si": 5, "O to 1 Ni": 2}, "bonds_to_the_slab_Å": {"O–Ni": "1.87 to 2.19", "O–Si": "1.77 to 1.80"}, "to_the_nearest_other_copy_Å": "2.77 to 3.06", "mean_bader_charge_e": -0.77, "work_function_eV": 3.81, "largest_move_of_a_slab_atom_Å": 0.71, "structure_Å": "C 5.33 1.99 3.16; C 6.83 2.09 3.24; O 7.50 2.04 2.15; C 7.32 2.23 4.55; C 8.65 2.26 5.09; C 8.75 2.30 6.62; O 9.72 2.23 4.45; C -0.50 5.67 4.31; C -0.44 4.93 3.00; O -0.18 5.62 1.97; C -0.67 3.52 3.06; C -1.06 2.63 2.10; C -1.45 1.25 2.48; O -1.31 2.91 0.81; C 6.73 9.59 4.28; C 6.77 8.89 2.94; O 6.77 9.61 1.91; C 6.78 7.46 2.99; C 6.26 6.56 2.09; C 6.02 5.15 2.50; O 5.73 6.88 0.91; C 10.09 8.47 4.51; C 10.06 7.78 3.18; O 10.27 8.46 2.14; C 9.82 6.37 3.20; C 9.54 5.61 2.11; C 9.28 4.17 2.14; O 9.41 6.20 0.91; C 1.51 -0.38 2.69; C 1.84 0.99 2.21; O 1.57 1.18 0.91; C 2.23 1.96 3.10; C 2.59 3.33 2.96; C 2.64 4.17 4.22; O 2.94 3.92 1.90; C 3.56 11.02 4.19; C 2.83 11.20 2.89; O 3.55 11.43 1.88; C 1.42 11.00 2.93; C 0.42 11.14 2.01; C -0.94 10.63 2.26; O 0.55 11.79 0.84; C 3.46 7.51 2.37; C 2.10 7.90 2.86; O 1.22 8.14 1.95; C 1.98 7.98 4.26; C 0.94 8.44 5.11; C 1.19 8.34 6.62; O -0.16 8.92 4.74"}}], "denser_layers": "The search stopped once further copies bound over 3.5 eV more weakly than a lone one on PET-MAD. The last rows may lie past any real saturation.", "unevenness": "In rev-vdW-DF2 these counts lie above patches of a thinner and a denser layer: 4 (0.26 eV a cell). Either the copies gather into islands, or the cell or the search missed a lower arrangement.", "whether_the_methods_agree_on_further_copies": {"margin_eV": 0.05, "on_each_member's_sign": {"agree": 7, "disagree": 0}, "on_each_pair's_order": {"agree": 14, "disagree": 6, "too_close_to_tell": 1}}, "run_times": ["a search for a fragment's layers with the learned potential PET-MAD (220 atoms): 6,456 s on 16 vCPUs (AMD EPYC).", "anneals by molecular dynamics, and relaxations with a learned potential, and not DFT, 7 runs (122 to 206 atoms): 89 to 142 s each on one shared H100.", "relaxations with a learned potential, and not DFT, 7 runs (122 to 206 atoms): 2 to 7 s each on one shared H100.", "rev-vdW-DF2 relaxation of a slab in our DFT code, 30 runs (108 to 206 atoms): 70 to 1,829 s each on 16 vCPUs (AMD EPYC, Intel Xeon).", "rev-vdW-DF2 single point on a slab in our DFT code, with a search for lower electronic states, 9 runs (108 to 206 atoms): 66 to 1,297 s each on 16 vCPUs (AMD EPYC).", "r²SCAN+rVV10 single point on a slab in our DFT code, with a search for lower electronic states, 8 runs (108 to 206 atoms): 386 to 562 s each on 16 vCPUs (AMD EPYC).", "optB88-vdW single point on a slab in our DFT code, with a search for lower electronic states, 8 runs (108 to 206 atoms): 69 to 113 s each on 16 vCPUs (AMD EPYC, Intel Xeon).", "RPBE single point on a slab in our DFT code, with a search for lower electronic states, 8 runs (108 to 206 atoms): 69 to 90 s each on 16 vCPUs (AMD EPYC, Intel Xeon)."]}